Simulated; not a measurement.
{"formula": "Pt5Cu6Ag", "space_group": "Cmmm", "property": "optical response and colour of a metal", "method": {"name": "r²SCAN", "program": "dft", "known_error": "In our tests on 21 metals, its reflectance near 633 nm missed the measured one by 4 percentage points in the median, but by 19 to 28 in copper, TiN and AuAl₂, and in an earlier test by 38 in VN."}, "notes": ["The spectrum is that of independent particles, without local fields or spin–orbit coupling. The free electrons' damping isn't calculated, but taken as 0.1 eV. The transitions between bands are smeared by 0.1 eV, and their lifetimes, which would smooth peaks and dips, are left out.", "A reflectance is a flat surface's at normal incidence, and the colour is that of its mirror reflection in daylight. They and ε are means over polarisations. The film is free-standing and has that mean ε, and the sunlight is AM1.5G. The sphere is far smaller than the wavelength, and a value for a range is a mean over photon energy.", "r²SCAN puts the filled d bands of Cu too high, so any transitions from them begin too low, in a true metal by some tenths of an eV.", "The lowest plasmon is taken as the first energy at which ε₁ rises through zero with an ε₂ under 2, or under 5 if that zero is sharp."], "values": {"unscreened_plasma_energy_of_free_electrons_eV": 5.87, "least_unscreened_plasma_energy_over_polarisations_eV": 5.46, "polarisation_of_plasmon_and_onset": "along a", "lowest_plasmon_eV": null, "interband_onset_eV": null, "reflectance_percent": {"450 nm": 56, "550 nm": 57, "633 nm": 63, "650 nm": 64}, "permittivity_at_633_nm": {"ε1": -8.5, "ε2": 17}, "interband_ε2": {"0.5 eV": 54, "0.75 eV": 42, "1 eV": 33, "1.25 eV": 26, "1.5 eV": 24, "2 eV": 16, "3 eV": 12, "5 eV": 5.3}, "plasmonic_quality_−ε1/ε2_at_633_nm": 0.51, "colour_CIELAB": {"L*": 81, "a*": 3, "b*": 2, "C*": 3}, "sunlight_absorbed_by_an_opaque_piece_percent": 33, "daylight_through_a_10_nm_film_percent": 26, "width_of_hyperbolic_range_eV": 0.0, "absorption_of_a_small_sphere_in_water_um2_per_um3": {"400 to 700 nm": 18, "700 to 1350 nm": 4.4}, "mean_interband_ε2_from_800_to_2500_nm": 34}, "structure": {"cell": {"a": 3.939, "b": 11.805, "c": 7.009}, "sites": [["Pt", "2a", 0, 0, 0], ["Pt", "4i", 0, 0.3343, 0], ["Pt", "4j", 0, 0.3326, 0.5], ["Cu", "4l", 0, 0.5, 0.2486], ["Cu", "8n", 0, 0.1682, 0.2483], ["Ag", "2d", 0, 0, 0.5]], "relaxed_in": "r²SCAN", "starting_structure": "a calculated one from the Alexandria database"}, "ground_state": {"method": "r²SCAN", "program": "dft", "energy_above_hull_meV_per_atom": 39, "magnetic_order": "none"}, "notes_on_the_results": {"notes": ["The free electrons' plasma energy is 5.87 eV (6.3 along a, 5.8 along b and 5.5 along c). The plasmon is given for light polarised along a, where the crystal conducts best. That polarisation's ε₁ first rises through zero at 7.18 eV, but with an ε₂ of 3.8 that is too damped to count as a plasmon. With such a loss a zero counts only if its width is under a fifth of its energy, and this one's width is more than that energy. That polarisation has no plasmon up to 24 eV.", "For light polarised along a, the ε₂ of the transitions between bands is already over 1 at 0.3 eV, the lowest energy that is looked at, so no onset is given.", "At 633 nm, depending on the polarisation, it reflects 61% along a, 61% along b and 67% along c, a contrast of 7 points by the unrounded values.", "The absorption of a small sphere of it in water has no strong, clear peak between 0.5 and 5 eV, but rises to 82 μm² per μm³ by 5 eV. The sphere's plasmon needs ε₁ near −3.5 and a small ε₂.", "From 6.59 eV to 7.25 eV, ε₁ is negative for one polarisation and positive for another, and that is the widest of several such stretches. But to count as hyperbolic it has to be larger in size than ε₂ in both, and no such range is 0.05 eV wide. Within that stretch it comes nearest at 6.83 eV, where ε is −0.28 + 3.9i along a, −0.17 + 3.9i along b and 0.26 + 3.8i along c."]}, "run_times": {"this_property": ["r²SCAN single point with independent-particle optics (12 atoms, 400 k-points, 192 bands, k·p interpolation between the k-points): 8.7 min on 4 vCPUs (Intel Xeon)."]}}